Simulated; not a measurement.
{"formula": "Y4Ru3", "space_group": "I-43m", "property": "optical response and colour of a metal", "method": {"name": "r²SCAN", "program": "dft", "known_error": "In our tests on 21 metals, its reflectance near 633 nm missed the measured one by 4 percentage points in the median, but by 19 to 28 in copper, TiN and AuAl₂, and in an earlier test by 38 in VN."}, "notes": ["The spectrum is that of independent particles, without local fields or spin–orbit coupling. The free electrons' damping isn't calculated, but taken as 0.1 eV. The transitions between bands are smeared by 0.1 eV, and their lifetimes, which would smooth peaks and dips, are left out.", "A reflectance is a flat surface's at normal incidence, and the colour is that of its mirror reflection in daylight. They and ε are means over polarisations. The film is free-standing and has that mean ε, and the sunlight is AM1.5G. The sphere is far smaller than the wavelength, and a value for a range is a mean over photon energy. The dip is the lowest clear local minimum from 390 to 750 nm, and its place is only rough.", "The lowest plasmon is taken as the first energy at which ε₁ rises through zero with an ε₂ under 2, or under 5 if that zero is sharp. The strongest peak of energy loss can lie far higher. Over 8 eV ε₁ often grazes zero, so the plasmon can be many eV wide, and another zero could have counted. Its energy hasn't been tested against measurement."], "caution": "The crystal's structure or ground state is in some doubt; see the notes after the results.", "structure": {"cell": {"a": 6.73}, "sites": [["Y", "8c", 0.2082, 0.2082, 0.2082], ["Ru", "6b", 0, 0.5, 0.5]], "relaxed_in": "r²SCAN", "starting_structure": "a guess, made by putting other elements into another crystal's structure, and relaxing or resizing it with learned potentials"}, "values": {"unscreened_plasma_energy_of_free_electrons_eV": 4.51, "lowest_plasmon_eV": 11.55, "interband_onset_eV": null, "reflectance_percent": {"450 nm": 44, "550 nm": 50, "633 nm": 53, "650 nm": 53}, "permittivity_at_633_nm": {"ε1": 2.3, "ε2": 22}, "dip_in_reflectance": {"wavelength_nm": 480, "reflectance_percent": 43}, "interband_ε2": {"0.5 eV": 35, "0.75 eV": 11, "1 eV": 31, "1.25 eV": 27, "1.5 eV": 20, "2 eV": 21, "3 eV": 18, "5 eV": 7.6}, "colour_CIELAB": {"L*": 76, "a*": 3, "b*": 6, "C*": 7}, "sunlight_absorbed_by_an_opaque_piece_percent": 45, "daylight_through_a_10_nm_film_percent": 27, "absorption_of_a_small_sphere_in_water_um2_per_um3": {"400 to 700 nm": 14, "700 to 1350 nm": 5.7}, "mean_interband_ε2_from_800_to_2500_nm": 24}, "ground_state": {"method": "r²SCAN", "program": "dft", "energy_above_hull_meV_per_atom": 1, "magnetic_order": "none"}, "notes_on_the_results": {"notes": ["The mean ε₁ first rises through zero at 0.83 eV, but with an ε₂ of 15 that is too damped to count as a plasmon. The lowest zero that is sharp, or has little loss, is the plasmon at 11.55 eV.", "Up to 8 eV, the mean ε₂ of the transitions between bands has local peaks of 39 at 1.1 eV and 20 at 3.5 eV. It is already over 1 at 0.3 eV, the lowest energy that is looked at, so no onset is given. A clear window, in which it stays under 1 just above the plasmon, is looked for only where the plasmon lies under 5 eV.", "The absorption of a small sphere of it in water has no strong, clear peak between 0.5 and 5 eV, but rises to 71 μm² per μm³ by 5 eV. The sphere's plasmon needs ε₁ near −3.5 and a small ε₂.", "The remaining notes are on the crystal's structure and ground state.", "Learned potentials relaxed some other structures of this formula and put them higher, and DFT didn't calculate them, so one may still be lower."]}, "run_times": {"this_property": ["r²SCAN single point with independent-particle optics (7 atoms, 8×8×8 k-mesh, 79 empty bands, k·p interpolation between the k-points): 4.4 min on 4 vCPUs (AMD EPYC)."]}}